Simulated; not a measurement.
{"formula": "Cr7C3", "space_group": "Pnma", "property": "relaxed structure and ground state", "method": {"name": "revPBE", "program": "dft", "in_general": "The crystal is relaxed with density functional theory in a plane-wave PAW code, using revPBE, a GGA functional, with spin. DFT starts from a learned potential's guess (PET-MAD or PET-OMat) where that lies near the starting structure, and from the starting structure too where the guess goes far. A few collinear magnetic orders are tried wherever a moment survives, and the relaxation keeps the starting symmetry unless such an order lowers it. All this is at 0 K, for perfectly ordered crystals, without zero-point energy, spin–orbit coupling, a Hubbard U or long-range dispersion forces."}, "structure": {"cell": {"a": 4.524, "b": 6.927, "c": 12.124}, "sites": [["Cr", "4c", 0.0585, 0.25, 0.1265], ["Cr", "4c", 0.2318, 0.25, 0.7061], ["Cr", "4c", 0.2467, 0.25, 0.9176], ["Cr", "8d", 0.0658, 0.0659, 0.3128], ["Cr", "8d", 0.2477, 0.0666, 0.5246], ["C", "4c", 0.465, 0.25, 0.0612], ["C", "8d", 0.026, 0.0345, 0.8411]], "relaxed_in": "revPBE", "starting_structure": "a measured one from the Crystallography Open Database", "before_relaxation": {"space_group": "Pnma", "cell": {"a": 4.526, "b": 7.01, "c": 12.142}, "sites": [["Cr", "4c", 0.057, 0.25, 0.126], ["Cr", "4c", 0.25, 0.25, 0.706], ["Cr", "4c", 0.261, 0.25, 0.916], ["Cr", "8d", 0.056, 0.064, 0.311], ["Cr", "8d", 0.25, 0.065, 0.521], ["C", "4c", 0.459, 0.25, 0.062], ["C", "8d", 0.028, 0.029, 0.842]]}}, "values": {"volume_Å3_per_atom": 9.5, "density_g_per_cm3": 6.99, "formation_energy_eV_per_atom": -0.076, "band_gap_eV": 0.0, "magnetic_order": "none"}, "measured": ["Measured at an unlisted temperature: a = 4.526 Å, b = 7.010 Å and c = 12.142 Å (Annales de Chimie (Paris) 5, 461, 1970; COD 1009019). The relaxed volume is 1.4% smaller. In the measured cell, the relaxed fractional coordinates put every atom within 0.09 Å of its measured place."], "notes_on_the_results": {"notes": ["Relaxed Cr₇C₃: space group Pnma, 40 atoms in the primitive cell, 9.50 Å³ per atom, 6.99 g/cm³", "Neighbours: Cr1 and Cr4 have 3 C at 2.00 to 2.05 Å and 11 Cr at 2.55 to 2.73 Å. Cr2 has 4 C (2 at 2.08 and 2 at 2.40 Å, the nearest two 92° apart) and 11 Cr at 2.50 to 2.77 Å. Cr3 has 3 C (1 at 2.00 and 2 at 2.02 Å) and 12 Cr at 2.55 to 2.77 Å. Cr5 has 4 C (2 at 2.07 to 2.08 and 2 at 2.44 to 2.55 Å, the nearest two 146° apart) and 11 Cr at 2.50 to 2.70 Å. C1 and C2 have 8 Cr (6 at 2.00 to 2.08 and 2 at 2.40 to 2.55 Å).", "Formation energy: −0.076 eV per atom, from antiferromagnetic bcc Cr (space group Im-3m) and graphite (space group P6_3/mmc).", "Magnetism: no moments. No lower state came from starting with parallel or opposed spins.", "Band gap (revPBE): none, so it is a metal. The density of states at the Fermi level, averaged over about 0.1 eV, is 0.83 per eV per atom."]}, "run_times": {"this_calculation": ["The learned potential PET-OMat, first guess at the structure, which DFT may not use (40 atoms): 16 s on 4 vCPUs (AMD EPYC).", "revPBE single point, 3 runs (40 atoms): from 33 s (96 k-points, light settings) to 1.8 min (30 k-points, spin-polarised) on 4 vCPUs, summing to 2.9 min.", "revPBE single point, 35 runs: from 10 s (40 atoms, 108 k-points, light settings) to 2.7 min (40 atoms, 108 k-points, spin-polarised, light settings) on 16 vCPUs, summing to 27 min.", "revPBE relaxation, 3 runs (40 atoms): from 53 s (112 k-points, 9 steps) to 4.6 min (120 k-points, spin-polarised, 10 steps) on 16 vCPUs, summing to 8.6 min.", "revPBE single point (40 atoms, 80 k-points, spin-polarised, light settings): 3.9 min on 32 vCPUs (AMD EPYC).", "revPBE single point with band energies (40 atoms, 120 k-points, bands at 130 k-points): 50 s on 16 vCPUs (Intel Xeon).", "Together these used 12 vCPU-hours."]}}